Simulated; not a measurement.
{"material": "amorphous Ge₃₅Se₃₈Te₂₇", "family": "selector and phase-change alloys", "design": {"base": "Ge", "second": "Se", "second_percent": 38, "third": "Te", "third_percent": 27, "fourth": null, "fourth_percent": 0}, "nominal_atomic_percent": {"Ge": 35.0, "Se": 38.0, "Te": 27.0}, "method": "One cell of this glass, which learned potentials quenched from the melt and DFT then relaxed. One cell's values scatter about the glass's. The melts were cooled under a load, which was chosen to bring six trial glasses near their measured densities. So fast a quench leaves more disorder than a real glass has, and the composition may really crystallise or unmix. VASP then calculated the cells in r²SCAN+rVV10 at one k-point, without spin. A cell counts as relaxed if no force is over 0.15 eV/Å. A learned potential proposes how the ions follow a strain or a field, and directions in which it slides are pinned. That can leave one cell's modulus a fifth too high. The moduli are Voigt's averages, an upper bound. Neighbours are counted within 0.4 Å of the sum of their covalent radii but not across four-membered rings, and their means are over the atoms. The mean bond length averages each kind of bond's median. The formation energy is from the elements' crystals and molecules, whose runs had their own cutoff and k-meshes, with no correction. The electrons' responses are plain r²SCAN's. The spectrum is of independent electrons on a finer mesh, with the empty bands raised by HSE06's shift. Tauc's line is fitted where α is 100,000 to 400,000 per cm. The index is at 1550 nm, from that spectrum alone. The index leaves out the defects' absorption, below the Tauc gap or under 0.25 eV in r²SCAN. A nearly gapless cell's index can be a fifth from the others'.", "check_against_measurements": {"summary": "Against measurements on chalcogenide films and glasses, this method's mean error, and its root-mean-square error in a change, were: density 3% low and 4% (32 cases, and 1 with no value); Young's modulus 14% low and 20% (32 cases); index 7% high and 11% (18 cases); dielectric constant κ 4% high and 24% (8 cases, and 2 with no value); Tauc gap 22% low and 29% (27 cases). Over amorphous materials of all sorts, they were 1% high and 2% for 50 bond lengths, and 1% high and 13% for 53 coordination numbers. Between like materials the Tauc gap did no better than predicting no change. There were too few cases to judge dielectric constant κ. No formation energy or thermal conductivity was compared.", "properties": {"density": {"bar": "met", "least_change_taken_as_resolved": "10%"}, "Young's modulus": {"bar": "missed, with an error in a change of 20%, against a bar of 13% and 44% for predicting no change", "least_change_taken_as_resolved": "22%"}, "refractive index": {"bar": "missed, with an error in a change of 11%, against a bar of 3.5% and 22% for predicting no change", "least_change_taken_as_resolved": "13%"}, "mean bond length": {"bar": "missed, with an error in a change of 2.7% among films, against a bar of 2% and 22% for predicting no change", "least_change_taken_as_resolved": "4%"}, "mean coordination number": {"bar": "missed, with an error in a change of 13% (15% among films), against a bar of 10% and 69% for predicting no change", "least_change_taken_as_resolved": "17%"}}, "failed": {"Tauc gap, between like materials": "an error in a change of 29%, against a bar of 9% and 24% for predicting no change"}}, "atoms_in_the_cell": {"Ge": 35, "Se": 38, "Te": 27}, "density_g_per_cm3": 4.876, "youngs_modulus_gpa": 22.898, "mean_coordination": 2.8, "mean_bond_length_angstrom": 2.533, "formation_energy_ev_per_atom": -0.077, "static_dielectric_constant": 17.577, "refractive_index": 3.488, "tauc_gap_ev": 0.73, "bulk_modulus_gpa": 16.09, "shear_modulus_gpa": 9.066, "electronic_dielectric_constant": 10.682, "hse06_gap_between_levels_at_gamma_ev": 0.949, "failures": [], "structure_from_the_learned_potential": {"cubic_cell_side_angstrom": 14.489, "positions_angstrom": {"Ge": [[7.843, 12.954, 13.301], [10.065, 9.802, 11.812], [6.437, 1.807, 10.189], [0.719, 3.951, 14.32], [0.75, 9.198, 10.542], [12.221, 9.217, 13.11], [3.109, 11.977, 5.971], [13.941, 1.535, 10.088], [2.081, 13.966, 9.193], [12.426, 3.232, 7.893], [1.777, 12.148, 3.083], [1.705, 3.565, 5.311], [8.17, 5.254, 0.373], [1.414, 7.513, 13.685], [3.3, 10.697, 14.326], [4.435, 1.219, 6.903], [5.061, 8.037, 6.422], [12.02, 4.698, 0.053], [1.722, 7.258, 5.349], [5.095, 4.927, 4.604], [13.263, 12.537, 11.072], [5.831, 7.771, 0.448], [13.325, 12.786, 1.104], [5.237, 6.999, 10.99], [4.726, 13.237, 11.745], [7.795, 9.234, 7.484], [10.707, 10.28, 8.173], [7.809, 1.295, 4.937], [0.981, 6.413, 7.586], [10.419, 3.555, 11.348], [12.69, 8.289, 5.984], [11.843, 6.892, 2.818], [4.408, 4.406, 0.23], [10.875, 12.386, 3.153], [8.879, 9.662, 1.048]], "Se": [[12.91, 0.282, 11.832], [3.947, 12.744, 3.727], [12.699, 10.497, 6.909], [13.102, 0.932, 7.949], [8.967, 11.013, 3.138], [8.859, 11.332, 7.095], [7.416, 6.986, 2.027], [1.792, 1.4, 10.51], [13.102, 6.795, 7.836], [4.124, 12.812, 9.489], [13.395, 3.844, 10.057], [13.007, 4.223, 5.716], [4.702, 2.668, 8.766], [2.166, 5.44, 3.868], [11.083, 8.261, 0.631], [12.772, 11.043, 2.601], [13.215, 2.679, 13.965], [3.937, 2.56, 4.872], [10.681, 7.869, 4.838], [3.744, 6.618, 0.905], [6.894, 7.34, 12.855], [1.559, 4.067, 7.65], [2.162, 7.418, 9.367], [6.945, 5.743, 9.576], [7.143, 8.386, 5.352], [4.496, 5.812, 6.86], [6.472, 11.62, 11.897], [6.37, 3.513, 1.068], [0.253, 12.432, 9.139], [14.322, 8.244, 4.271], [0.827, 13.923, 1.788], [0.767, 11.859, 5.17], [13.808, 7.646, 12.048], [2.3, 0.096, 6.852], [11.021, 11.567, 10.256], [5.427, 0.979, 12.181], [10.903, 5.59, 12.611], [3.371, 8.957, 5.012]], "Te": [[14.078, 2.298, 4.431], [2.929, 13.193, 13.634], [1.578, 5.172, 12.08], [7.969, 0.014, 9.164], [3.119, 9.229, 12.136], [10.425, 1.457, 5.235], [6.467, 13.85, 0.854], [1.509, 9.929, 1.584], [11.242, 13.357, 5.575], [9.398, 2.147, 13.486], [9.718, 7.945, 8.707], [10.024, 4.058, 8.401], [8.328, 0.779, 2.383], [14.125, 5.927, 1.149], [7.07, 3.56, 6.109], [9.355, 14.487, 11.732], [10.003, 11.589, 13.883], [5.486, 9.297, 8.682], [4.257, 4.423, 12.052], [2.623, 2.638, 0.962], [14.066, 11.254, 13.342], [6.402, 14.025, 6.37], [9.371, 4.97, 5.758], [7.57, 4.027, 11.354], [11.272, 14.38, 1.47], [10.394, 4.48, 2.104], [5.582, 10.267, 1.078]]}}, "structure_relaxed_by_dft": {"cubic_cell_side_angstrom": 14.519, "positions_angstrom": {"Ge": [[7.878, 13.005, 13.243], [9.809, 9.622, 11.805], [6.537, 1.809, 10.139], [0.731, 4.011, 14.47], [0.551, 9.264, 10.626], [12.085, 9.153, 13.074], [2.998, 12.213, 6.086], [14.071, 1.317, 10.1], [2.285, 14.036, 9.117], [12.638, 3.083, 7.851], [1.816, 12.144, 3.123], [1.903, 3.619, 5.357], [8.222, 5.449, 0.37], [1.289, 7.584, 13.713], [3.192, 10.773, 14.358], [4.546, 1.293, 6.868], [4.913, 8.07, 6.687], [12.079, 4.647, 0.113], [1.696, 7.268, 5.431], [5.432, 5.117, 5.185], [13.359, 12.23, 10.787], [5.816, 7.886, 0.523], [13.293, 12.725, 1.093], [5.17, 7.042, 11.125], [4.762, 13.334, 11.726], [7.805, 9.071, 7.536], [10.661, 10.183, 8.221], [7.527, 1.802, 4.877], [0.884, 6.422, 7.607], [10.578, 3.546, 11.286], [12.677, 8.292, 5.928], [11.71, 6.999, 2.59], [4.509, 4.498, 0.303], [10.798, 12.341, 3.136], [8.699, 9.772, 0.961]], "Se": [[13.122, 14.506, 11.782], [3.974, 12.75, 3.836], [12.749, 10.393, 7.1], [13.318, 0.781, 7.895], [8.841, 11.027, 3.058], [8.885, 11.085, 6.897], [7.456, 7.139, 2.087], [1.91, 1.375, 10.508], [13.01, 6.682, 7.715], [4.409, 13.06, 9.396], [13.487, 3.647, 10.084], [13.127, 4.083, 5.643], [4.796, 2.745, 8.733], [2.266, 5.494, 3.942], [10.813, 8.225, 0.547], [12.741, 11.015, 2.678], [13.323, 2.675, 14.002], [4.182, 2.75, 4.94], [10.734, 8.134, 4.581], [3.756, 6.691, 0.945], [6.856, 7.402, 12.96], [1.496, 4.056, 7.678], [1.988, 7.57, 9.36], [6.897, 5.881, 9.724], [7.006, 8.009, 5.549], [4.192, 5.92, 7.221], [6.496, 11.688, 11.84], [6.495, 3.633, 1.101], [0.646, 12.424, 8.956], [14.381, 8.292, 4.289], [0.878, 13.801, 1.675], [0.702, 12.022, 5.175], [13.742, 7.556, 12.086], [2.377, 0.319, 6.82], [10.606, 11.426, 10.269], [5.609, 1.018, 12.188], [11.007, 5.535, 12.661], [3.302, 9.025, 5.231]], "Te": [[14.372, 2.237, 4.458], [2.874, 13.274, 13.57], [1.589, 5.233, 12.195], [8.072, 0.047, 9.015], [2.974, 9.267, 12.182], [10.217, 1.5, 5.131], [6.583, 13.954, 0.75], [1.62, 9.881, 1.748], [11.037, 13.375, 5.534], [9.559, 2.075, 13.341], [9.746, 7.808, 8.747], [10.206, 3.881, 8.363], [8.464, 0.751, 2.382], [14.11, 5.898, 1.421], [7.194, 3.872, 6.881], [9.488, 14.443, 11.636], [9.977, 11.552, 13.781], [5.55, 9.463, 8.792], [4.262, 4.487, 12.151], [2.719, 2.716, 0.978], [13.853, 11.147, 13.431], [6.516, 14.209, 6.374], [9.567, 4.755, 5.732], [7.659, 4.028, 11.317], [11.082, 14.296, 1.393], [10.354, 4.543, 2.14], [5.575, 10.44, 0.931]]}}, "run_times": ["melt and quench on a learned NEP in LAMMPS, and an anneal on PET-MAD-S 1.6, 6 runs (100 atoms): 723 to 1,490 s each on 4 vCPUs (AMD EPYC, Intel Xeon).", "r²SCAN+rVV10 relaxation in VASP, 6 runs (100 atoms): 671 to 1,259 s each on 16 vCPUs (AMD EPYC, Intel Xeon).", "r²SCAN response to a field in VASP, 4 runs (100 atoms): 1,283 to 2,781 s each on 16 vCPUs (AMD EPYC, Intel Xeon).", "r²SCAN+rVV10 force constants in VASP, 4 runs (100 atoms): 403 to 584 s each on 16 vCPUs (AMD EPYC, Intel Xeon).", "r²SCAN+rVV10 elastic constants in VASP, 6 runs (100 atoms): 819 to 1,271 s each on 16 vCPUs (AMD EPYC, Intel Xeon).", "HSE06 levels in VASP, 4 runs (100 atoms): 151 to 244 s each on 16 vCPUs (AMD EPYC, Intel Xeon).", "r²SCAN optical spectrum in VASP, 4 runs (100 atoms): 420 to 818 s each on 16 vCPUs (AMD EPYC, Intel Xeon)."]}